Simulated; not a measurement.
{"formula": "FrAgZrSe3", "space_group": "Cmcm", "property": "relaxed structure and formation energy", "method": {"name": "r²SCAN+rVV10", "program": "dft", "known_error": "On compounds with a large volume per atom in our tests, it missed measured formation enthalpies by 0.06 eV per atom and volumes by 1.7% on average."}, "notes": ["The values with spin–orbit coupling rest on a further run, with no atom moved. All the others leave it out.", "The hull is built from a list of measured and predicted phases of these elements, in the same method. Most of those were relaxed by a learned potential and then loosely by DFT, which in a few left the potential's cell as it was.", "A label such as Se1 counts that element's sites, in the structure's order.", "Our list of phases has no other structure of this formula, so none was compared.", "Nearly all the compounds of Fr from which the hull is built are copies of like elements' compounds, so a missing competing phase is likelier than usual.", "Francium has no stable isotope, so this crystal is radioactive.", "r²SCAN+rVV10 puts Cu's and Ag's filled d levels too high, so such a compound's gap is typically 0.6 to 1.1 eV too narrow, and can close."], "caution": "Some of these results are doubtful; see the notes after them.", "structure": {"cell": {"a": 3.999, "b": 16.184, "c": 10.52}, "sites": [["Fr", "4c", 0, 0.2528, 0.25], ["Ag", "4c", 0, 0.5445, 0.25], ["Zr", "4a", 0, 0, 0], ["Se", "4c", 0, 0.941, 0.25], ["Se", "8f", 0, 0.3856, 0.5321]], "relaxed_in": "r²SCAN+rVV10", "before_relaxation": {"source": "a guess, made by putting other elements into a structure that a learned potential had relaxed, and scaling its cell", "space_group": "Cmcm", "cell": {"a": 4.152, "b": 15.592, "c": 10.875}, "sites": [["Fr", "4c", 0, 0.2484, 0.25], ["Ag", "4c", 0, 0.5421, 0.25], ["Zr", "4a", 0, 0, 0], ["Se", "4c", 0, 0.9292, 0.25], ["Se", "8f", 0, 0.3759, 0.5349]]}}, "values": {"formation_energy_eV_per_atom": -1.234, "energy_above_hull_meV_per_atom": 12, "band_gap_eV": 0.63, "gap_is_direct": true, "least_direct_gap_eV": 0.63, "density_g_per_cm3": 6.43, "volume_Å3_per_atom": 28.37, "magnetic_order": "none", "formation_energy_with_spin_orbit_eV_per_atom": -1.235, "band_gap_with_spin_orbit_eV": 0.59, "least_direct_gap_with_spin_orbit_eV": 0.59, "dimensions_of_bonding": 3, "is_polar": false, "nearest_neighbours_Å": {"Ag–Se": 2.56, "Zr–Se": 2.75, "Fr–Se": 3.64}, "neighbours": {"Fr": "8 Se (2 at 3.64, 2 at 3.66 and 4 at 3.78 Å)", "Ag": "4 Se (2 at 2.56 and 2 at 2.61 Å) and 4 Zr at 3.38 Å [AgSe₄ tetrahedron, angles 100 to 127°]", "Zr": "6 Se (4 at 2.75 and 2 at 2.80 Å) and 4 Ag at 3.38 Å [ZrSe₆ octahedron, angles 83 to 97°]", "Se1": "2 Ag at 2.61 Å, 2 Zr at 2.80 Å and 2 Fr at 3.64 Å", "Se2": "1 Ag at 2.56 Å, 2 Zr at 2.75 Å and 3 Fr (1 at 3.66 and 2 at 3.78 Å)"}, "shortest_distances_of_other_pairs_Å": {"Fr–Ag": 3.92, "Fr–Fr": 4.0, "Ag–Ag": 4.0, "Zr–Zr": 4.0}, "lowest_mixture_of_other_formulas": [{"formula": "Fr2Ag2ZrSe4", "space_group": "C222", "share_of_atoms": 0.75, "formation_energy_eV_per_atom": -1.137, "structure_is_by_analogy": true}, {"formula": "ZrSe2", "space_group": "P-3m1", "share_of_atoms": 0.25, "formation_energy_eV_per_atom": -1.57, "structure_is_from": "the Materials Project"}], "energy_above_that_mixture_meV_per_atom": 12}, "notes_on_the_results": {"notes": ["DFT reaches this structure both by itself and after a learned potential has taken the relaxation's first steps. No distortion of lower symmetry was looked for, except any that an order of spins or orbitals brings, so the crystal may be unstable against one.", "With a gap as narrow as this crystal's, r²SCAN+rVV10 can put the wrong valley lowest, as it does in Ge.", "Through its 4 Se, Ag shares edges with 4 Zr, and corners with 2 Ag (Ag–Se–Ag 100°). Through its 6 Se, Zr shares edges with 4 Ag and 2 Zr, and corners with 2 Zr (Zr–Se–Zr 140°). That count leaves out Fr.", "The formation energy is relative to bcc Fr (a calculated form, as the solid has never been made), fcc Ag, ω-Zr (lower in r²SCAN+rVV10 than its usual form) and trigonal Se.", "No moments survive from a start with parallel spins.", "The band gap is direct, at Γ."]}, "run_times": {"relaxation_and_ground_state": ["The learned potential PET-MAD, first guess at the structure, which DFT may not use (12 atoms): 10 s on 4 vCPUs (AMD EPYC).", "r²SCAN+rVV10 single point, 4 runs (12 atoms): from 44 s (40 k-points) to 1.8 min (48 k-points, spin-polarised) on 4 vCPUs (Intel Xeon), summing to 5.2 min.", "r²SCAN+rVV10 single point, 2 runs (12 atoms, 160 k-points): 23 to 29 s each on 16 vCPUs.", "r²SCAN+rVV10 relaxation, 2 runs (12 atoms): 83 s (48 k-points, 8 steps) and 2.3 min (81 k-points, 7 steps) on 16 vCPUs (Intel Xeon).", "r²SCAN+rVV10 single point with band energies (12 atoms, 81 k-points, bands at 99 k-points): 49 s on 16 vCPUs (Intel Xeon).", "r²SCAN+rVV10 single point with band energies (12 atoms, 81 k-points, bands at 4 k-points): 55 s on 4 vCPUs (Intel Xeon).", "r²SCAN+rVV10+SOC single point with band energies (12 atoms, 40 k-points, bands at 10 k-points): 96 s on 16 vCPUs (Intel Xeon).", "Together these used 2.3 vCPU-hours."]}}